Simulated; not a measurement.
{"formula": "RbAgZnTe2", "space_group": "Cmme", "property": "orbital make-up of the electronic states", "method": {"name": "r²SCAN+rVV10, with Löwdin's projections of the states", "program": "our DFT code", "known_error": "In our tests on 61 crystals, our DFT code and VASP agreed within 0.05 eV on a centre and 1 point on a share nine times in ten, but another choice of orbitals often changes a share by 10 to 60% of itself, and typically moves a centre by 0.1 eV, or by 0.3 for an early metal's d and 0.7 for a metal's p."}, "notes": ["Our DFT code projects the states on free atoms' orbitals, made orthogonal by Löwdin's method, and our own script averages over energy, so counts and shares are approximate.", "A shell's centre is the mean energy of the middle 80% of its filled states, over all its element's atoms, and its marks are the means around their 10% and 90% points. Its count includes its share of the bonds, so a formally empty shell has one too.", "In our tests against measurement (in arXiv:1505.05245 and arXiv:2007.11150), r²SCAN put the d states of Zn and Cd 1.6 to 3.2 eV too high.", "Energies are from the valence-band top, and states are counted down to −12 eV, or −17 for Rb 4p, Zn 3d, Te 5s and Te 5p. A shell may have gaps between its marks, so its centre is a mean and needn't be a level. Weight in a distant band can pull a mark far out, and the centre too.", "The shares of the highest filled and the lowest empty state are means over any states that are degenerate with them. Those within 0.3 eV can differ, since a flatter band nearby can outweigh that state.", "These states are calculated without spin–orbit coupling, which would split Rb 4p and Te 5p.", "The remaining notes are on the crystal's structure and ground state.", "r²SCAN+rVV10 puts Cu's and Ag's filled d levels too high, so such a compound's gap is typically 0.6 to 1.1 eV too narrow, and can close.", "With spin–orbit coupling a gap in r²SCAN+rVV10 is usually too narrow, so it needn't be nearer the real one than the gap without."], "caution": "Some of these results are doubtful; see the notes after them.", "values": {"filled_shells": {"Rb 4p": {"electrons_per_atom": 6.0, "centre_eV": -11.53, "lower_mark_eV": -11.7, "upper_mark_eV": -11.2}, "Ag 4d": {"electrons_per_atom": 9.9, "centre_eV": -3.69, "lower_mark_eV": -4.5, "upper_mark_eV": -2.7}, "Zn 3d": {"electrons_per_atom": 10.0, "centre_eV": -6.78, "lower_mark_eV": -6.9, "upper_mark_eV": -6.7}, "Te 5s": {"electrons_per_atom": 1.9, "centre_eV": -10.7, "lower_mark_eV": -11.4, "upper_mark_eV": -7.7}, "Te 5p": {"electrons_per_atom": 5.0, "centre_eV": -1.96, "lower_mark_eV": -4.5, "upper_mark_eV": -0.5}}, "shares_within_0.3_eV_of_the_valence_band_top_percent": {"Te 5p": 70, "Ag 4d": 16, "Zn 3d": 1, "the rest": 13}, "shares_within_0.3_eV_of_the_conduction_band_bottom_percent": {"Te 5p": 18, "Te 5s": 2, "Ag 4d": 1, "the rest": 80}, "shares_of_the_highest_filled_state_percent": {"Te 5p": 75, "Ag 4d": 14, "Zn 3d": 2, "the rest": 9}, "shares_of_the_lowest_empty_state_percent": {"Te 5p": 12, "Te 5s": 4, "the rest": 84}}, "structure": {"cell": {"a": 6.206, "b": 14.878, "c": 7.041}, "sites": [["Rb", "4g", 0, 0.25, 0.2462], ["Ag", "4c", 0, 0, 0], ["Zn", "4b", 0.25, 0, 0.5], ["Te", "8m", 0, 0.1101, 0.7073]], "relaxed_in": "r²SCAN+rVV10", "starting_structure": "a calculated one from the Alexandria database"}, "ground_state": {"method": "r²SCAN+rVV10", "program": "our DFT code", "energy_above_hull_meV_per_atom": 57, "magnetic_order": "none"}, "notes_on_the_results": {"notes": ["The highest energy at which Rb 4p holds most of the states is −11.42 eV, with no empty range between that and the next filled states.", "The rest of the states lies in shells that aren't named, such as most elements' outer s, or in no orbital, as between the atoms. At the conduction-band bottom it is so large that the named shells are a poor description. Most metals' empty p shells aren't projected on, so their neighbours' counts and shares take in part of that weight."]}, "run_times": {"this_property": ["Our DFT code, r²SCAN+rVV10 single point with density of states (10 atoms, 100 k-points, 800-point k-mesh for the density of states): 49 s on 16 vCPUs (Intel Xeon)."]}}